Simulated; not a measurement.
{"formula": "Cs3ScAs2", "space_group": "Ibam", "property": "electric field gradients and quadrupole couplings", "method": {"name": "r²SCAN+rVV10", "program": "dft", "known_error": "In our tests on 74 crystals, 83 quadrupole couplings of various elements lay typically 10% from the measured ones, and within 25% four times in five, though small ones can be far off."}, "notes": ["The gradients are for atoms at rest. Vzz is the tensor's principal value of largest size. A coupling is the size of eQVzz/h, for the isotope's tabulated quadrupole moment Q (Stone, IAEA, INDC(NDS)-0833, 2021). A site's number counts its element's sites in the structure's order."], "caution": "Some of these results are doubtful; see the notes after them.", "values": {"sites": {"Cs1": {"Vzz_1e21_V_per_m2": -19.9, "asymmetry": 0.06, "isotope": "133Cs", "quadrupole_coupling_size_MHz": 1.65, "highest_NQR_line_MHz": 0.353}, "Cs2": {"Vzz_1e21_V_per_m2": 10.6, "asymmetry": 0.92, "isotope": "133Cs", "quadrupole_coupling_size_MHz": 0.883, "highest_NQR_line_MHz": 0.172}, "Sc": {"Vzz_1e21_V_per_m2": -2.82, "asymmetry": 0.36, "isotope": "45Sc", "quadrupole_coupling_size_MHz": 15.0, "highest_NQR_line_MHz": 3.17}, "As": {"Vzz_1e21_V_per_m2": 4.67, "asymmetry": 0.29, "Vzz_axis": "at 84° to its shortest bond (to Sc)", "isotope": "75As", "quadrupole_coupling_size_MHz": 35.2, "highest_NQR_line_MHz": 17.8}}}, "structure": {"cell": {"a": 8.489, "b": 15.718, "c": 7.117}, "sites": [["Cs", "4a", 0, 0, 0.25], ["Cs", "8j", 0.228, 0.3173, 0], ["Sc", "4b", 0.5, 0, 0.25], ["As", "8j", 0.172, 0.5887, 0]], "relaxed_in": "r²SCAN+rVV10", "starting_structure": "a guess, made by putting other elements into a known structure and scaling its cell"}, "ground_state": {"method": "r²SCAN+rVV10", "program": "dft", "energy_above_hull_meV_per_atom": 0, "magnetic_order": "none"}, "notes_on_the_results": {"notes": ["By Löwdin's projections, As's p orbital along the axis of Vzz holds 1.33 electrons, and the two across it 1.38 each on average. These counts move charge from anions to cations, so they compare only between sites with like neighbours, and to about 0.03 electron. In our tests an imbalance of under 0.2 electron followed the gradient poorly.", "Where the asymmetry is near 1, Vzz's sign and axis say little.", "The remaining notes are on the crystal's structure and ground state.", "At its size, the gap in r²SCAN+rVV10 is typically 20 to 40% too narrow, by our tests, and can be under half the real one."]}, "run_times": {"this_property": ["r²SCAN+rVV10 single point with electric field gradients (12 atoms, 96 k-points): 72 s on 4 vCPUs (Intel Xeon).", "r²SCAN+rVV10 single point (12 atoms, 96 k-points): 1.7 min on 4 vCPUs (Intel Xeon).", "Together these used 11 vCPU-minutes."]}}